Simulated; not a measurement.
{"material": "amorphous Si₈₁Zr₁₉ oxide", "nominal_atomic_percent": {"O": 66.67, "Si": 27.0, "Zr": 6.33}, "how_its_cells_were_made": "The learned potential PET-MAD-S 1.6 cooled 6 melts of about 100 atoms (starting temperature 4100 to 4500 K) at 90 to 99 K/ps, with its pressure corrected to DFT's, to 45% of their starting temperature, and then to 300 K in a few ps. VASP, in r²SCAN+rVV10 without spin, then relaxed each glass's atoms and volume at 0 K. Springs kept the hot anions from pairing. So fast a quench leaves more disorder than a real glass has, and the composition may really crystallise or unmix.", "cell": "Number 1 of 6. One cell's values scatter about the glass's.", "atoms_in_the_cell": {"O": 66, "Si": 27, "Zr": 6}, "structure": {"method": "A learned potential's quench, last relaxed in r²SCAN+rVV10 by our DFT code.", "cubic_cell_side_angstrom": 11.056, "positions_angstrom": {"O": [[1.01, 5.11, 3.55], [10.68, 4.62, 5.65], [8.08, 2.87, 9.17], [7.24, 0.69, 6.69], [7.33, 7.75, 11.01], [9.63, 1.13, 2.13], [9.98, 8.76, 6.85], [10.08, 3.1, 3.69], [3.01, 3.46, 0.39], [7.91, 0.79, 10.74], [2.88, 5.73, 5.99], [2.84, 9.75, 3.63], [7.36, 8.9, 7.43], [1.72, 7.97, 8.37], [0.38, 9.81, 4.77], [8.81, 9.37, 4.59], [2.91, 1.82, 8.66], [4.54, 3.78, 6.51], [9.8, 0.21, 6.21], [7.62, 2.99, 2.82], [0.89, 7.35, 2.12], [3.88, 7.54, 10.15], [9.15, 7.65, 9.08], [5.32, 6.85, 2.38], [0.61, 8.96, 10.55], [4.41, 1.36, 10.82], [5.34, 4.22, 2.24], [0.66, 10.3, 2.25], [8.99, 10.25, 8.88], [8.84, 7.84, 2.48], [9.59, 6.63, 0.51], [4.43, 7.87, 4.71], [5.05, 5.4, 4.58], [2.47, 5.36, 9.83], [6.9, 9.49, 2.64], [3.55, 1.68, 2.28], [0.26, 2.67, 7.47], [10.5, 0.83, 10.33], [5.46, 9.65, 10.55], [9.53, 4.67, 7.92], [0.91, 5.07, 0.88], [2.68, 8.97, 6.08], [8.3, 1.15, 4.36], [0.89, 10.6, 8.44], [4.63, 8.73, 8.04], [4.86, 5.47, 0.1], [7.92, 5.45, 9.83], [8.95, 2.71, 6.35], [1.24, 2.74, 2.4], [1.79, 1.15, 0.22], [9.64, 5.58, 3.23], [6.97, 7.4, 4.32], [4.88, 10.32, 5.41], [3.07, 5.74, 2.13], [0.7, 3.23, 10.19], [4.59, 5.66, 8.42], [2.95, 9.88, 9.78], [9.36, 3.06, 0.42], [6.76, 3.11, 0.38], [6.84, 4.59, 7.61], [3.09, 3.41, 4.36], [9.13, 9.78, 0.4], [5.16, 0.43, 8.48], [1.78, 0.98, 4.16], [7.59, 5.38, 1.67], [5.14, 3.1, 8.97]], "Si": [[4.3, 9.02, 9.63], [1.76, 4.27, 10.8], [8.55, 1.21, 5.95], [5.46, 6.86, 4.01], [10.05, 9.8, 5.59], [6.85, 3.91, 1.78], [1.39, 10.51, 3.7], [8.9, 2.08, 3.21], [2.45, 2.26, 3.37], [8.85, 8.86, 8.02], [9.23, 10.94, 10.29], [10.62, 4.58, 4.04], [4.6, 5.55, 1.69], [3.97, 5.97, 9.92], [3.18, 1.86, 0.69], [1.5, 9.35, 9.23], [1.47, 5.85, 2.19], [3.8, 4.57, 5.3], [4.42, 1.65, 9.22], [8.49, 6.86, 10.32], [8.07, 2.47, 10.73], [5.28, 4.24, 7.85], [3.73, 9.33, 4.9], [7.84, 8.58, 3.6], [8.1, 4.39, 8.61], [10.19, 3.63, 6.85], [8.9, 6.25, 1.98]], "Zr": [[7.03, 9.54, 0.66], [5.95, 10.34, 7.11], [11.05, 2.04, 0.99], [1.02, 1.51, 8.91], [10.92, 8.79, 1.25], [3.11, 7.41, 7.12]]}}, "density": {"method": "The volume that VASP's r²SCAN+rVV10 gave after the learned potential's quench.", "known_error": "It was 4% from the measured density (root mean square) in 45 oxide glasses and dense films.", "g_per_cm3": 2.9}, "thermal_conductivity": {"method": "Calculated by the harmonic theory of Allen and Feldman, in r²SCAN+rVV10 without spin, by our plane-wave PAW DFT code. That relaxed the cell's atoms again at its volume, to 0.003 eV/Å, and found its force constants by perturbation theory, at 500 eV and Γ. They were interpolated to 4×4×4 wavevectors, with the long-ranged forces of the Born charges. A mode's diffusivity sums its couplings to the others by the heat flux, and we gave that sum's delta function a Gaussian's standard deviation of 1.5 meV, which is four spacings of the lower half of the modes. The modes have Bose–Einstein statistics, and the structure is frozen at every temperature. Anharmonicity, the long free paths of sound waves, any electrons' heat and a film's interfaces are left out.", "known_error": "It usually reads low, and it failed its check on films. For about 55 bulk oxide glasses at room temperature, it gave a median 0.8 of the measured value, and 0.65 to 1.1 for eight in ten. About a quarter of those were measured as diffusivities, which we multiplied by our own heat capacities. For 19 oxide and nitride films the median was 0.8 too, but that range was 0.5 to 1.6, and it predicted the changes between one laboratory's films no better than assuming none. In–Zn and In–Ga–Zn oxides read 0.45 to 0.75, and no oxide of Hf or Zr could be checked. Other temperatures are nearly unchecked, and the cold values can be much lower still, as Si₃N₄'s was at 100 K.", "at_300_k_w_per_m_k": 0.81, "along_x_y_and_z_at_300_k_w_per_m_k": [0.766, 0.813, 0.85], "by_temperature_w_per_m_k": {"100 K": 0.407, "150 K": 0.563, "200 K": 0.671, "250 K": 0.75, "300 K": 0.81, "400 K": 0.895, "500 K": 0.949, "600 K": 0.986}}, "dielectric_response": {"method": "Perturbation theory in r²SCAN+rVV10 by our DFT code, on a shifted 2×2×2 mesh, with the ions' part from the harmonic modes at Γ. One soft mode can dominate that part in a cell.", "known_error": "These weren't themselves checked against measurements. In 356 oxide cells both constants were a median 2% above those of a method in VASP, whose static constant erred by about 25% against measured oxides. That one was 1.6 to 1.8 times too high for five of nine films with much La or Zr, and only 0.4 to 0.6 of the four highest measured constants, those of Nb₂O₅, SrTa₂O₆, LaLuO₃ and a bismuth borate.", "electronic_dielectric_constant": 2.59, "static_dielectric_constant": 6.3, "mean_born_charges_e": {"O": -1.77, "Si": 3.36, "Zr": 4.32}}, "run_times": ["r²SCAN+rVV10 relaxation, perturbation theory with a field and Allen–Feldman sums in our DFT code (99 atoms): 511 s on 16 vCPUs (AMD EPYC)."]}